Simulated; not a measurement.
{"formula": "Y3C", "space_group": "Immm", "property": "orbital make-up of the electronic states", "method": {"name": "r²SCAN+rVV10, with Löwdin's projections of the states", "program": "our DFT code", "known_error": "In our tests on 61 crystals, our DFT code and VASP agreed within 0.05 eV on a centre and 1 point on a share nine times in ten, but another choice of orbitals often changes a share by 10 to 60% of itself, and typically moves a centre by 0.1 eV, or by 0.3 for an early metal's d and 0.7 for a metal's p."}, "notes": ["Our DFT code projects the states on free atoms' orbitals, made orthogonal by Löwdin's method, and our own script averages over energy, so counts and shares are approximate.", "A shell's centre is the mean energy of the middle 80% of its filled states, over all its element's atoms, and its marks are the means around their 10% and 90% points. Its count includes its share of the bonds, so a formally empty shell has one too.", "Energies are from the Fermi level, and states are counted down to −17 eV. A shell may have gaps between its marks, so its centre is a mean and needn't be a level. Weight in a distant band can pull a mark far out, and the centre too.", "Densities of states are of both spins, and are converged to about 5%, except beside narrow peaks and in dips. Those at the Fermi level are averaged over about 0.1 eV, so beside a steep edge they take in its tail.", "The rest of the states lies in shells that aren't named, such as most elements' outer s, or in no orbital, as between the atoms. Most metals' empty p shells aren't projected on, so their neighbours' counts and shares take in part of that weight.", "The d shell of Y is wide enough to take in part of the neighbours' states, so its weight in the filled states and at the Fermi level can be too high.", "The remaining notes are on the crystal's structure and ground state.", "r²SCAN+rVV10 can give a metal moments that are too large, or that the real one lacks, and can choose the wrong order."], "structure": {"cell": {"a": 3.63, "b": 5.02, "c": 11.316}, "sites": [["Y", "2a", 0, 0, 0], ["Y", "4i", 0, 0, 0.3515], ["C", "2d", 0.5, 0, 0.5]], "relaxed_in": "r²SCAN+rVV10", "starting_structure": "a calculated one from the Alexandria database"}, "values": {"filled_shells": {"Y 4d": {"electrons_per_atom": 1.9, "centre_eV": -1.29, "lower_mark_eV": null, "upper_mark_eV": -0.2}, "C 2p": {"electrons_per_atom": 3.4, "centre_eV": -1.98, "lower_mark_eV": -3.1, "upper_mark_eV": -0.9}}, "states_at_the_fermi_level_per_eV_per_atom": 0.65, "mean_states_per_eV_per_atom_in_ranges_from_the_fermi_level": {"−1.5 to 0 eV": 0.91, "−0.3 to 0 eV": 1.21, "0 to 0.3 eV": 0.32, "0 to 1.5 eV": 0.7}, "shares_at_the_fermi_level_percent": {"Y 4d": 80, "C 2p": 4, "the rest": 15}, "states_at_the_fermi_level_per_eV_per_atom_of_its_element": {"Y 4d": 0.69, "C 2p": 0.12}}, "ground_state": {"method": "r²SCAN+rVV10", "program": "our DFT code", "energy_above_hull_meV_per_atom": 51, "magnetic_order": "antiferromagnetic"}, "notes_on_the_results": {"notes": ["Part of Y 4d lies far down, among the s bands, which pull its lower mark down to −5.0 eV, so that isn't given as a value.", "Within 1.5 eV of the Fermi level the density of states, per eV and atom and averaged over about 0.1 eV, is highest (1.29) at −0.20 eV. It stays above half of that from −2.12 to +0.03 eV, which reaches beyond those 1.5 eV. Within 1.5 eV of the Fermi level it is lowest (0.25) at +0.25 eV."]}, "run_times": {"this_property": ["Our DFT code, r²SCAN+rVV10 single point with density of states (8 atoms, 280 k-points, 1,404-point k-mesh for the density of states, spin-polarised): 54 s on 16 vCPUs (AMD EPYC)."]}}